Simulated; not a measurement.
{"formula": "TlBe2CrF8", "space_group": "R-3", "property": "refractive index and optical absorption", "method": {"name": "r²SCAN+U by independent particles, moved to HSE06's gap, without excitons, local fields, phonons or spin–orbit coupling", "program": "dft", "known_error": "We have no test on magnets, and in our tests on 54 other crystals with direct gaps over 1.2 eV, it missed the refractive index measured below the gap by 3% on average."}, "notes": ["In a magnet one shift for all transitions is crude, and those within an ion's own shell, which colour many such crystals, are missing. If p, d or f levels of Tl form a band edge, spin–orbit coupling mixes them, which can brighten a weak or forbidden transition, though not one that parity forbids.", "The onsets share the error of HSE06's gap. In our tests on 44 magnetic insulators of 3d metals, HSE06 missed the measured gap, mostly an edge of absorption, by 0.7 eV on average, and was usually too wide.", "Coordinates of k are in the reciprocal axes of the conventional cell.", "The remaining notes are on the crystal's structure and ground state.", "In our tests on five chlorides and bromides, the gap in r²SCAN with a U was up to 1.5 eV too narrow. We have tested no fluoride, whose gap may be several eV too narrow.", "r²SCAN+U can choose the wrong magnetic order, or give one to a crystal that really has none."], "caution": "The crystal's structure or ground state is in some doubt; see the notes after the results.", "structure": {"cell": {"a": 4.775, "c": 24.363}, "sites": [["Tl", "3a", 0, 0, 0], ["Be", "6c", 0, 0, 0.2363], ["Cr", "3b", 0, 0, 0.5], ["F", "6c", 0, 0, 0.2975], ["F", "18f", 0.0101, 0.3788, 0.8797]], "relaxed_in": "r²SCAN+U (U = 1 eV on Cr)", "starting_structure": "a calculated one from the Alexandria database"}, "values": {"refractive_index_at_long_wavelengths": 1.54, "electronic_permittivity": 2.38, "refractive_index_at_589_nm": 1.56, "birefringence_at_long_wavelengths": 0.002, "birefringence_at_589_nm": 0.002, "abbe_number": 49, "onset_of_direct_absorption_at_1_per_μm_eV": 5.06, "onset_above_band_gap_eV": 0.04, "onset_of_direct_absorption_at_10_per_μm_eV": 6.87, "direct_absorption_at_589_nm_per_μm": 0, "efficiency_of_an_ideal_solar_cell_0.5_μm_thick_by_direct_absorption_percent": 0.0}, "ground_state": {"method": "r²SCAN+U", "program": "dft", "energy_above_hull_meV_per_atom": 13, "magnetic_order": "ferromagnetic", "kind_of_order_is_decided_in_this_method": false}, "notes_on_the_results": {"notes": ["Every transition is moved up by 1.08 eV, which makes the least direct gap 5.06 eV, as in HSE06. The band gap in HSE06 is 5.01 eV, and without phonons nothing is absorbed between the two.", "The transition across r²SCAN+U's least direct gap, at a point near k = (0.33, 0.31, 0.67), is weak: its Kane energy 2|p|²/m is 0.06 eV, as a mean over polarisations (0.08 across c and 0.03 along c). That is summed over the 2 transitions within about 0.03 eV of the lowest. The first transition at that point whose mean Kane energy is 1 eV or more lies 2.84 eV higher.", "Up to 12 eV, the mean ε₂, smoothed by 0.1 eV, has peaks of 0.40 at 6.9 eV, 5.0 at 7.9 eV and 2.7 at 9.6 eV.", "The remaining notes are on the crystal's structure and ground state.", "The magnetic order is undecided, since the lowest states are too close to rank with confidence."]}, "run_times": {"this_property": ["HSE06 single point with band energies (12 atoms, 32 k-points, bands at 2 k-points, spin-polarised): 12 s on 16 vCPUs (AMD EPYC).", "r²SCAN+U single point with independent-particle optics (12 atoms, 256 k-points, 86 bands, k·p interpolation between the k-points, spin-polarised): 10 s on 16 vCPUs (AMD EPYC).", "r²SCAN+U single point with independent-particle optics (12 atoms, 256 k-points, 1 k-point for the optics, 26 empty bands, spin-polarised): 8 s on 16 vCPUs (AMD EPYC).", "Together these used 8.0 vCPU-minutes."]}}